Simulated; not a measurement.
{"formula": "Tb2S3", "space_group": "Pnma", "property": "point defect", "of": {"defect": "Cl on S's site", "site": ["S", "4c", 0.2724, 0.25, 0.1961]}, "method": {"name": "HSE06 supercell at one k-point, with the atoms held where r²SCAN left them after a search in PBEsol, and corrected for its size", "program": "VASP 6.6.1, with our DFT code for the band gap and the permittivities, and pydefect 0.10.1 for the correction"}, "notes": ["Charges from +1 to −1 were calculated, in a supercell of 60 atoms whose images lie 10.5 Å apart. There, at one mean-value k-point, away from Γ, VASP relaxed twelve defect structures with PBEsol, and then, with r²SCAN, the best at each charge that the defect held. A relaxation stops, often at its first step in the second functional, once it is predicted to gain under 4 meV more in the first or 8 meV in the second, and that gain is counted. One that runs out of steps may have up to 50 meV left. The size correction (after Kumagai and Oba) uses a static permittivity of 16.9 to 18.4 by axis. Of three sites it is on the one that is lowest at a charge of +1, by 0.46 and 0.47 eV in PBEsol. Its other charges were started only there, and on another site its levels may differ.", "Only the nearest neighbours are listed, so longer bonds may be left out.", "A shallow level's depth isn't the hybrid's own, since the model takes its mass and permittivity from the study in r²SCAN.", "The remaining notes are on the crystal's structure and ground state.", "Tb is calculated as trivalent, with its 4f electrons held in the core, so their moment and levels are left out. Its PAW file is pslibrary's, regenerated with an added f projector that was set by agreement with VASP."], "caution": "Some of these results are doubtful; see the notes after them.", "structure": {"cell": {"a": 10.676, "b": 3.886, "c": 10.503}, "sites": [["Tb", "4c", 0.01, 0.25, 0.1866], ["Tb", "4c", 0.1919, 0.25, 0.504], ["S", "4c", 0.1193, 0.25, 0.9444], ["S", "4c", 0.2724, 0.25, 0.1961], ["S", "4c", 0.454, 0.25, 0.8731]], "relaxed_in": "r²SCAN", "starting_structure": "a calculated one from the Materials Project"}, "values": {"host_band_gap_eV": 1.32, "stable_charges": [1, 0], "transition_levels": [{"charges": "+1/0", "above_valence_band_eV": 1.3, "below_conduction_band_eV": 0.02, "kind": "shallow donor"}]}, "ground_state": {"method": "r²SCAN", "program": "our DFT code", "energy_above_hull_meV_per_atom": 0, "magnetic_order_without_4f_moments": "none"}, "notes_on_the_results": {"notes": ["VASP then ran HSE06 on two of the defect's structures and on the perfect cell, with the atoms held. Those are the states that were stable in r²SCAN or might become so, and the hybrid hasn't tested any other charge. The valence-band top is the perfect cell's highest level, moved by r²SCAN's step from its k-point to the true top, and the gap of 1.3 eV is HSE06's by our DFT code. The 4f electrons of Tb are held in the core, so any band edge, level or trapping that they would bring is left out.", "As the Fermi level rises through the gap, the defect's charge goes from +1 to 0. (+1/0) is shallow: no deeper state of its electron was found, and a hydrogen-like model with a calculated band mass of 0.45 free-electron masses binds it by roughly 0.02 eV. No negative state was found to be stable in the gap.", "Counting from the valence-band top, the study from r²SCAN's energies, in the same gap, has (+1/0) shallow, about 0.02 eV from the conduction-band bottom by a hydrogen-like model.", "At a charge of +1, it has 4 Tb at 2.87 to 2.99 Å and 5 S at 3.05 to 3.47 Å, where S had 5 Tb at 2.80 to 3.35 Å and 5 S at 3.11 to 3.58 Å (of which 1 Tb is now 3.57 Å away).", "In HSE06 some of the charge is in a band at a charge of 0, so that state is left out.", "At a charge of −1 the extra electrons spread widely from each of the search's usual starting structures that settled in PBEsol, whose conduction band lies too low. So four distorted starting structures were relaxed again at a k-point where that band lies 0.85 eV higher. None gave a settled structure with those electrons localised in the gap. A DX centre isn't ruled out.", "These further numbers aren't settled. A state at a charge of 0 isn't counted, since some of the charge is in a band. If it is counted, then by HSE06's own states, at +1 and 0, (+1/0) lies 0.25 eV inside the conduction band. The energy of so spread an electron depends on the cell. At its one k-point, the perfect crystal's lowest empty level lies 0.44 eV above the conduction-band bottom, and the electron gains up to 0.10 eV by exchange with itself.", "The remaining notes are on the crystal's structure and ground state.", "At its size, the gap in r²SCAN is typically 20 to 40% too narrow, by our tests, and can be under half the real one."], "on_the_method": {"known_error": "Twenty donors' levels were 0.13 eV from measured ones on average, but the eight deeper than 0.1 eV were 0.3 off and the worst 1.2."}}, "run_times": {"this_property": ["Our DFT code, r²SCAN single point (20 atoms, 24 k-points): 10 s on 4 vCPUs (AMD EPYC).", "Our DFT code, HSE06 single point (20 atoms, 32 k-points): 84 s on 32 vCPUs (AMD EPYC).", "Our DFT code, r²SCAN single point with band energies (20 atoms, 48 k-points, bands at 4 k-points): 20 s on 4 vCPUs (AMD EPYC).", "Our DFT code, r²SCAN DFPT Γ-point phonons, permittivity and Born charges with their ground state (20 atoms, 72 k-points, 432-point k-mesh for the field's response in a reduced basis): 13 min on 16 vCPUs (AMD EPYC).", "pydefect, finite-size charge corrections, 12 runs: 2 to 3 s each on 4 vCPUs, summing to 32 s.", "Its runs, timed or not, include those on the perfect crystal, and the semilocal search for the defect's structures."]}}